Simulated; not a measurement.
{"formula": "Ca3NiAg", "space_group": "P2_1/m", "property": "surface energy and work function", "of": {"face": "(0 0 1)", "termination": "Ca, with Ag at 0.92 Å beneath it as cut"}, "method": {"name": "r²SCAN on a slab", "program": "dft", "known_error": "In our r²SCAN tests on four faces of Fe and Ni, work functions were 0.25 to 1.0 eV too low, and Fe's mean surface energy matched measurement; other magnets' are untested."}, "notes": ["The slab was started in the crystal's magnetic order, and no other was tried at the face.", "The surface stress is rough: in our test on one face of a metal, it went from 0.8 to 1.9 N/m with the mesh and the thickness.", "The slab is bare and stoichiometric. A learned potential (PET-OMat) chose its cut and starting positions, from which r²SCAN relaxed it. A reconstruction may have been missed, and no other thickness was tried."], "caution": "The crystal's structure or ground state is in some doubt; see the notes after the results.", "structure": {"cell": {"a": 8.08, "b": 4.16, "c": 8.536, "beta": 110.14}, "sites": [["Ca", "2e", 0.0815, 0.25, 0.2382], ["Ca", "2e", 0.3021, 0.25, 0.9165], ["Ca", "2e", 0.6592, 0.25, 0.4154], ["Ni", "2e", 0.0411, 0.25, 0.5581], ["Ag", "2e", 0.6409, 0.25, 0.8022]], "relaxed_in": "r²SCAN", "starting_structure": "a calculated one from the Alexandria database", "slab": {"atoms": 40, "thickness_A": 16.0, "surface_cell": {"a": 4.16, "b": 16.16, "gamma": 90.0}}}, "values": {"surface_energy_J_per_m2": 0.65, "work_function_eV": 2.85, "tensile_surface_stress_averaged_over_directions_N_per_m": 0.6, "outer_atoms_move_out_from_slab_middle_A": {"Ca": 0.05}}, "ground_state": {"method": "r²SCAN", "program": "dft", "energy_above_hull_meV_per_atom": 27, "magnetic_order": "antiferromagnetic", "kind_of_order_is_decided_in_this_method": false}, "notes_on_the_results": {"notes": ["The cut breaks 11.9 Ca–Ag (3.09 Å) and 11.9 Ca–Ca (3.67 to 3.75 Å) bonds per nm², for the two new faces together.", "The remaining notes are on the crystal's structure and ground state.", "The magnetic order is undecided, since the lowest states are too close to rank with confidence. DFT often gives a metal weak moments that the real one lacks, so this one's may not be real."]}, "run_times": {"this_property": ["The learned potential PET-OMat, first guess at the structure, which DFT may not use (20 atoms): 13 s on 4 vCPUs (AMD EPYC).", "The learned potential PET-OMat, screening and relaxations of candidate slabs, 4 runs (at most 96 atoms): from 43 s (1 face) to 4.8 min (14 faces) on 16 vCPUs, summing to 7.3 min.", "r²SCAN relaxation in a fixed cell, 4 runs (spin-polarised, cell with vacuum): from 3.9 min (20 atoms, 36 k-points, 4 steps) to 7.6 min (40 atoms, 27 k-points, 4 steps) on 16 vCPUs (Intel Xeon), summing to 23 min.", "r²SCAN single point, 6 runs (spin-polarised): from 4.0 min (20 atoms, 390 k-points) to 12 min (40 atoms, 52 k-points, cell with vacuum) on 16 vCPUs (Intel Xeon), summing to 48 min.", "Together these used 21 vCPU-hours.", "These runs were for 3 cuts of its faces together."]}}